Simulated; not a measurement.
{"film": "amorphous In–Ga oxide (In:Ga = 1:2)", "defect": "an oxygen vacancy", "method": "Plane-wave PAW DFT in VASP 6.6.1, with the potentials In_d, Ga_d_GW, Zn, O and H, at 450 eV, in a periodic amorphous cell of about 72 metal atoms, made self-consistent at the one k-point (¼, ¼, ¼). Each run begins with a rough one in PBEsol, which in a charged cell gives a BRMIX warning, as it starts from neutral atoms. Every run is a single point at a structure that r²SCAN relaxed in our DFT code, in a cell that a learned potential had quenched. A defect's structure is a minimum from a search about one site. It needn't be the lowest there, nor its charge the stable one. The cell has one defect for about 100 O, and a uniform background cancels any charge. Its O are matched to the perfect film's by the least movement, which also names any vacant site, and a distance from the defect is from the nearest of that site and its H. r²SCAN and LAK are meta-GGAs, and HSE06 is a screened hybrid. A shift is a core electron's binding energy, as XPS sees it, less its element's mean in the perfect cell. An initial-state shift has no hole, and is that of the depth of r²SCAN's 1s level, for the metals too. A shift with the hole comes from the cost in total energy of taking an electron from one atom's O 1s, In 3d, Ga 2p or Zn 2p shell and out of the cell, while the valence electrons relax, without spin, and the atoms and the other core electrons are held. That cost less the 1s level's depth is set against its mean over eight O, or two atoms of that metal, drawn at random from the perfect cell, and the difference is added to the initial-state shift. A defect's cell is aligned with the perfect one on the levels of the half of the atoms that lie furthest from the defect. The atoms described are any hydroxyl's O, the nearest metal to any H on metal and, where electrons are trapped, the nearby metal or pair of metals whose spheres gain most s electrons in r²SCAN. Beside an H, those must also match the metals that hold the electrons in our DFT code. If that leaves no O or no metal, the most changed one is added, which is that within 4 Å whose 1s level the defect moves most, up or down. In, Ga and Zn count as bonded to O within 2.65, 2.35 and 2.5 Å, and to H within 2.45, 2.2 and 2.25, and H to O within 1.3.", "film's_making": "The film is modelled by 8 cubic, periodic and stoichiometric cells of 180 atoms, with no surface and no hydrogen of their own. A learned potential cooled each from a melt, at 10 K/ps from 1,900 to 700 K, at no pressure. r²SCAN relaxed the cells to zero pressure, though a cube keeps a shear stress of about 1 GPa, and aged them: it put a vacancy (neutral, and +2) or a proton at each O, or a hydride beside each metal atom, relaxed, undid that and relaxed again, and kept any form that was over 0.04 eV lower with no O–O or metal–metal bond. A wider search can still find lower ones. A sputtered or ALD film isn't made so, and its structure may differ.", "known_errors": "An initial-state shift can have the wrong sign beside a defect: in our first 450 or so defects, r²SCAN's hole added 0.4 to 1.0 eV at a hydroxyl, and took 0.3 to 1.0 eV from a metal with trapped electrons, 0.2 ± 0.1 from a hydride's metal and 0.1 ± 0.2 from an O beside a vacancy. Beside a charged defect that was alone, with no free carriers, the shifts would be roughly 0.2 eV higher for each positive charge and lower for each negative one, which can be 100% of them, and that isn't added. The few drawn atoms leave the zero of the shifts with a hole unsure by about 0.04 eV, or 8% of a shift of 0.5 eV. In five defects' cells, a cutoff of 600 eV or four k-points moved r²SCAN's shifts by at most 0.01 eV, or 2% of their mean size. Between gases, such shifts were within about 5% of those of PySCF with all electrons, though each metal had only two or three gases. No larger cell was tried, and no second code has repeated a film.", "lab_check": "Against hydroxyls' measured O 1s shifts in eight crystalline hydroxides and oxyhydroxides, r²SCAN's were 14% (0.16 eV) off on average, mostly too small, which passes our bar of 25%. LAK's and HSE06's were 12% off. In amorphous InGaZnO₄, ZnGa₂O₄ and ZnAl₂O₄, seven separations of O 1s from a metal's line, less the same in that metal's own oxide, were 92% (0.23 eV) off in r²SCAN, which misses that bar, though the sources themselves scatter by 0.1 to 0.3 eV. The shifts of metal–metal bonds in GaSe and InSe had the right sign and were 33% too small, but are too few for a test. No shift at a vacancy or a hydride was checked.", "series": "XPS shifts: oxygen vacancies in amorphous In–Ga oxide (In:Ga = 1:2)", "cell": {"name": "cell 8, site 115", "atoms_with_no_defect": "In24 Ga48 O108", "side_Å": 13.18, "film's_density_g/cm³": 5.82}, "charge": "0", "metals_about_the_vacant_site_in_the_perfect_film": "In2Ga", "atoms_within_4_Å_of_the_defect_or_described_below,_by_their_numbers_in_this_cell,_xyz_in_Å": "the vacant site: 0.00 0.00 0.00; Ga 59: 0.43 1.15 0.80; In 19: -1.61 -0.66 0.22; In 3: 0.58 -1.17 -1.95; O 143: -1.42 -0.58 -2.03; O 139: 2.05 1.84 -0.15; O 110: -0.87 -1.78 1.97; O 133: -0.34 -2.70 -0.71; O 136: 2.44 -0.99 -1.07; O 172: 1.31 0.91 2.42; O 154: -0.67 2.64 1.02; O 150: 1.34 1.05 -2.56; Ga 64: 3.07 0.74 -1.25; Ga 33: 0.23 -3.13 1.32; O 83: -1.27 2.61 -2.07; O 149: -3.46 0.56 1.17; Ga 63: 0.44 2.67 -2.53; O 93: 2.02 -3.01 0.88; O 85: -3.32 -1.93 -0.07; In 12: -2.63 2.44 1.75", "atoms": [{"line": "O 1s of atom 143", "is": "the most changed O within 4 Å", "neighbours_(and_how_many_O_each_metal_has)": "Ga at 1.81 Å (4 O), In at 2.08 Å (5 O), In at 2.26 Å (5 O)", "from_the_defect_Å": 2.54, "in_the_perfect_film": "Ga at 1.78 Å (4 O), In at 2.12 Å (6 O), In at 2.22 Å (6 O)", "moved_from_there_Å": 0.16, "initial-state_shift_in_r²SCAN_eV": -0.1, "of_which_the_change_from_the_perfect_film_eV": 0.4, "shift_with_the_hole_eV": {"r²SCAN": -0.45, "LAK": -0.48, "HSE06": -0.47}}, {"line": "In 3d of atom 19", "is": "a metal with a share of the trapped electrons", "neighbours": "O at 2.15, 2.21, 2.26, 2.41 and 2.58 Å; nearest metal Ga at 2.79 Å", "from_the_defect_Å": 1.75, "in_the_perfect_film": "O at 2.05, 2.09, 2.18, 2.22, 2.29 and 2.40 Å; nearest metal In at 3.06 Å", "moved_from_there_Å": 0.35, "s_electrons_gained_in_r²SCAN": 0.11, "initial-state_shift_in_r²SCAN_eV": 0.49, "of_which_the_change_from_the_perfect_film_eV": 0.52, "shift_with_the_hole_eV": {"r²SCAN": -0.04, "LAK": -0.05, "HSE06": -0.09}}, {"line": "Ga 2p of atom 59", "is": "a metal with a share of the trapped electrons", "neighbours": "O at 1.85, 1.86 and 2.00 Å; nearest metal In at 2.79 Å", "from_the_defect_Å": 1.47, "in_the_perfect_film": "O at 1.78, 1.81, 1.83 and 1.91 Å; nearest metal Ga at 3.13 Å", "moved_from_there_Å": 0.36, "s_electrons_gained_in_r²SCAN": 0.08, "initial-state_shift_in_r²SCAN_eV": 0.16, "of_which_the_change_from_the_perfect_film_eV": 0.53, "shift_with_the_hole_eV": {"r²SCAN": -0.43, "LAK": -0.47, "HSE06": -0.44}}], "other_atoms_within_4_Å": {"columns": "the atom (and its neighbours), its distance from the defect in Å, its initial-state shift in r²SCAN, and the change in that from the perfect film, in eV", "rows": ["In 3 (5 O, was 6 O) 2.34 0.43 0.62", "O 139 (Ga3) 2.76 0.62 -0.03", "O 110 (InGa2) 2.80 0.41 0.06", "O 133 (In2Ga2) 2.81 0.26 0.11", "O 136 (InGa2) 2.84 0.11 0.34", "O 172 (In2Ga) 2.90 -0.34 -0.07", "O 154 (In2Ga) 2.91 -0.34 -0.14", "O 150 (InGa3) 3.08 0.38 0.13", "Ga 64 (5 O) 3.39 0.13 0.08", "Ga 33 (5 O) 3.40 0.11 0.04", "O 83 (Ga2) 3.56 -0.92 0.05", "O 149 (In4) 3.70 0.11 -0.25", "Ga 63 (4 O) 3.71 -0.10 0.09", "O 93 (In2Ga) 3.73 -0.61 0.02", "O 85 (In3) 3.84 0.16 -0.02", "In 12 (5 O) 3.99 0.19 -0.20"]}, "initial-state_shifts_in_r²SCAN_of_the_cell's_107_O": {"mean_change_from_the_perfect_film_of_the_12_within_4_Å_eV": 0.05, "greatest_eV": {"here": 0.99, "at_the_same_sites_in_the_perfect_film": 0.97}, "number_over_+0.8_eV": {"here": 3, "at_the_same_sites_in_the_perfect_film": 3}}, "mean_seconds_for_one_hole_on_16_vCPUs,_with_the_last_two_starting_from_r²SCAN's_orbitals": {"the start in PBEsol": 328, "r²SCAN": 429, "LAK": 522, "HSE06": 2605}, "run_times": ["r²SCAN ground state, with core levels and field gradients, in VASP, 2 runs (179 to 180 atoms): 739 to 852 s each on 16 vCPUs (AMD EPYC).", "single points with a core hole in r²SCAN, then LAK, then HSE06, in VASP, 3 runs (179 atoms): 3,735 to 4,084 s each on 16 vCPUs (AMD EPYC, Intel Xeon).", "LAK ground state, with core levels and field gradients, in VASP (179 atoms): 1,364 s on 16 vCPUs (Intel Xeon).", "HSE06 ground state, with core levels and field gradients, in VASP (179 atoms): 3,567 s on 16 vCPUs (AMD EPYC)."]}